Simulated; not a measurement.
{"formula": "Ba5Bi2O10", "space_group": "Cc", "property": "point defect", "of": {"defect": "O vacancy", "site": ["O", "4a", 0.4463, 0.4184, 0.3729]}, "method": {"name": "DD-RSH-CAM supercell at one k-point, with the atoms held where r²SCAN left them after a search in PBEsol, and corrected for its size", "program": "VASP 6.6.1, with our DFT code for the band gap and the permittivities, and pydefect 0.10.1 for the correction", "known_error": "Seven anion vacancies' levels were 0.2 eV from measured ones on average."}, "notes": ["VASP then ran DD-RSH-CAM on two of the defect's structures and on the perfect cell, with the atoms held. Those are the states that were stable in r²SCAN or might become so, and the hybrid hasn't tested any other charge. The valence-band top is the perfect cell's highest level, moved by r²SCAN's step from its k-point to the true top, and the gap of 4.1 eV is DD-RSH-CAM's by our DFT code. These values leave out spin–orbit coupling, which widens the ground state's gap by 0.02 eV. DD-RSH-CAM's share of exact exchange falls from 100% at short range to 24% at long range, which is the inverse of the crystal's electronic permittivity, and is half way between at 0.4 Å.", "Only the nearest neighbours are listed, so longer bonds may be left out.", "In our tests on nine oxides of Zn, Cd or main-group metals, DD-RSH-CAM's gap was always wider than the measured one, by 0.7 eV on average. So this gap may be too wide, and levels may lie nearer one edge or both than is given.", "The remaining notes are on the crystal's structure and ground state.", "The gap in r²SCAN is typically 20 to 30% too narrow, by our tests."], "caution": "Some of these results are doubtful; see the notes after them.", "structure": {"cell": {"a": 6.254, "b": 10.869, "c": 18.474, "beta": 88.55}, "sites": [["Ba", "4a", 0, 0.0088, 0], ["Ba", "4a", 0.0223, 0.0145, 0.7442], ["Ba", "4a", 0.0226, 0.3175, 0.8951], ["Ba", "4a", 0.0475, 0.3409, 0.3507], ["Ba", "4a", 0.505, 0.1685, 0.6235], ["Bi", "4a", 0.0241, 0.3473, 0.7042], ["Bi", "4a", 0.4951, 0.1716, 0.0416], ["O", "4a", 0.0899, 0.4811, 0.2439], ["O", "4a", 0.182, 0.2136, 0.4779], ["O", "4a", 0.2532, 0.3829, 0.6112], ["O", "4a", 0.2119, 0.2353, 0.0032], ["O", "4a", 0.2562, 0.2541, 0.7586], ["O", "4a", 0.2699, 0.1843, 0.2745], ["O", "4a", 0.3157, 0.067, 0.1256], ["O", "4a", 0.4463, 0.4184, 0.3729], ["O", "4a", 0.5182, 0.0174, 0.9781], ["O", "4a", 0.4655, 0.3077, 0.132]], "relaxed_in": "r²SCAN", "starting_structure": "a guess, made by putting other elements into another crystal's structure, and relaxing or resizing it with learned potentials"}, "values": {"host_band_gap_eV": 4.07, "stable_charges": null, "transition_levels": [{"charges": "+2/0", "above_valence_band_eV": null, "below_conduction_band_eV": null}]}, "ground_state": {"method": "r²SCAN", "program": "our DFT code", "energy_above_hull_meV_per_atom": 5, "magnetic_order": "none"}, "notes_on_the_results": {"notes": ["Charges from +2 to 0 were calculated, in a supercell of 102 atoms whose images lie 10.8 Å apart. There, at one mean-value k-point, away from Γ, VASP relaxed nine defect structures with PBEsol, and then, with r²SCAN, the best at each charge that the defect held. A relaxation stops, often at its first step in the second functional, once it is predicted to gain under 4 meV more in the first or 8 meV in the second, and that gain is counted. One that runs out of steps may have up to 50 meV left. The size correction (after Kumagai and Oba) uses a static permittivity of 18 to 23 by axis. Of three sites it is on the one that is lowest at a charge of +2, by 1.35 and 1.78 eV in PBEsol. Its other charges were started only there, and on another site its levels may differ. Of the ten sites that O has, only three were calculated.", "As the Fermi level rises through the gap, the defect's charge seems to go from +2 to 0. (+2/0) isn't settled: at a charge of +1, the search for a trapped electron found only one that has at most a quarter of its orbital on any one atom, and whose depth this method can't give. Such a carrier can still be a small polaron that one atom shares with its neighbours. By r²SCAN or r²SCAN+rVV10, with the self-interaction taken out, most that we examined had over two thirds of their orbital on seven atoms. Whatever that state's energy, the charges +2 and 0 cross 2.70 eV above the valence-band top and 1.37 eV below the conduction-band bottom. The charge of 0 may not be stable at all, since the state at a charge of +1 may lie lower. No negative state was found to be stable in the gap.", "Counting from the valence-band top, the study from r²SCAN's energies, in HSE06's gap of 2.8 eV, has (+2/0) unsettled at 1.90 eV. Not all of that study's levels are settled.", "At a charge of +2, its 4 nearest Ba (at first 2.51 to 2.67 Å away) move about 0.3 Å outwards. At a charge of 0, one O atom nearby moves 1.1 Å towards the site, and then has 1 Bi at 2.28 Å and 3 Ba at 2.57 to 2.66 Å, while one other O atom moves 1.1 Å.", "At a charge of 0, DD-RSH-CAM leaves a force of 0.7 eV/Å, net of any in the perfect cell, on an atom, so that state might gain up to some tenths of an eV by relaxing.", "No run was made at a negative charge, since the search stops where PBEsol shows no level of the defect's own for more electrons, so such a state isn't ruled out.", "The remaining notes are on the crystal's structure and ground state.", "The crystal's relaxation moved far from the starting structure."]}, "run_times": {"this_property": ["Our DFT code, r²SCAN DFPT permittivity and Born charges with their ground state (34 atoms, 30 k-points, further k-points of its own for the field's response): 73 s on 16 vCPUs (AMD EPYC).", "Our DFT code, RPA@r²SCAN dielectric matrix at one q-point with its ground state (34 atoms, 3 k-points, 2,619 empty bands, 100 eV screening cutoff): 7.6 min on 16 vCPUs (Intel Xeon).", "Our DFT code, DD-RSH-CAM single point (34 atoms, 16 k-points): 3.1 min on 32 vCPUs (Intel Xeon).", "Our DFT code, DD-RSH-CAM's screened stand-in single point with band energies (34 atoms, 16 k-points, bands at 1 k-point): 3.4 min on 32 vCPUs (Intel Xeon).", "Our DFT code, r²SCAN single point (34 atoms, 16 k-points): 43 s on 4 vCPUs (Intel Xeon).", "Our DFT code, HSE06 single point with band energies (34 atoms, 16 k-points, bands at 1 k-point): 4.3 min on 32 vCPUs (Intel Xeon).", "Our DFT code, r²SCAN single point with band energies (34 atoms, 30 k-points, bands at 4 k-points): 26 s on 16 vCPUs (Intel Xeon).", "Our DFT code, r²SCAN DFPT Γ-point phonons, permittivity and Born charges with their ground state (34 atoms, 30 k-points, further k-points of its own for the field's response): 3.1 min on 16 vCPUs (AMD EPYC).", "pydefect, finite-size charge corrections, 18 runs: 2 to 8 s each on 4 vCPUs, summing to 62 s.", "Its runs, timed or not, include those on the perfect crystal, and the semilocal search for the defect's structures."]}}